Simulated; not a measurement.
{"formula": "Zr6PdTe2", "space_group": "P-62m", "property": "orbital make-up of the electronic states", "method": {"name": "r²SCAN, with Löwdin's projections of the states", "program": "our DFT code", "known_error": "In our tests on 61 crystals, our DFT code and VASP agreed within 0.05 eV on a centre and 1 point on a share nine times in ten, but another choice of orbitals often changes a share by 10 to 60% of itself, and typically moves a centre by 0.1 eV, or by 0.3 for an early metal's d and 0.7 for a metal's p."}, "notes": ["Our DFT code projects the states on free atoms' orbitals, made orthogonal by Löwdin's method, and our own script averages over energy, so counts and shares are approximate.", "A shell's centre is the mean energy of the middle 80% of its filled states, over all its element's atoms, and its marks are the means around their 10% and 90% points. Its count includes its share of the bonds, so a formally empty shell has one too.", "Energies are from the Fermi level, and states are counted down to −12 eV, or −17 for Zr 4d, Te 5s and Te 5p. A shell may have gaps between its marks, so its centre is a mean and needn't be a level. Weight in a distant band can pull a mark far out, and the centre too.", "Densities of states are of both spins, and are converged to about 5%, except beside narrow peaks and in dips. Those at the Fermi level are averaged over about 0.1 eV, so beside a steep edge they take in its tail.", "The rest of the states lies in shells that aren't named, such as most elements' outer s, or in no orbital, as between the atoms. Most metals' empty p shells aren't projected on, so their neighbours' counts and shares take in part of that weight.", "These states are calculated without spin–orbit coupling, which would split Te 5p."], "values": {"filled_shells": {"Zr 4d": {"electrons_per_atom": 3.2, "centre_eV": -1.87, "lower_mark_eV": -5.2, "upper_mark_eV": -0.4}, "Pd 4d": {"electrons_per_atom": 9.0, "centre_eV": -4.25, "lower_mark_eV": -4.7, "upper_mark_eV": -3.5}, "Te 5s": {"electrons_per_atom": 1.6, "centre_eV": -13.19, "lower_mark_eV": -13.6, "upper_mark_eV": -11.6}, "Te 5p": {"electrons_per_atom": 4.2, "centre_eV": -5.15, "lower_mark_eV": -6.3, "upper_mark_eV": -3.2}}, "states_at_the_fermi_level_per_eV_per_atom": 0.5, "mean_states_per_eV_per_atom_in_ranges_from_the_fermi_level": {"−1.5 to 0 eV": 0.92, "−0.3 to 0 eV": 0.63, "0 to 0.3 eV": 0.51, "0 to 1.5 eV": 0.83}, "shares_at_the_fermi_level_percent": {"Zr 4d": 86, "Pd 4d": 4, "Te 5p": 2, "the rest": 8}, "states_at_the_fermi_level_per_eV_per_atom_of_its_element": {"Zr 4d": 0.64, "Pd 4d": 0.17, "Te 5s": 0.007, "Te 5p": 0.044}}, "structure": {"cell": {"a": 7.775, "c": 3.764}, "sites": [["Zr", "3f", 0.4112, 0, 0], ["Zr", "3g", 0.7518, 0, 0.5], ["Pd", "1a", 0, 0, 0], ["Te", "2d", "1/3", "2/3", 0.5]], "relaxed_in": "r²SCAN", "starting_structure": "a calculated one from the Alexandria database"}, "ground_state": {"method": "r²SCAN", "program": "our DFT code", "energy_above_hull_meV_per_atom": 0, "magnetic_order": "none"}, "notes_on_the_results": {"notes": ["Within 1.5 eV of the Fermi level the density of states, per eV and atom and averaged over about 0.1 eV, is highest (1.30) at +1.30 eV. Within 1.5 eV of the Fermi level it is lowest (0.46) at +0.10 eV."]}, "run_times": {"this_property": ["Our DFT code, r²SCAN single point with density of states (9 atoms, 360 k-points, 1,800-point k-mesh for the density of states): 26 s on 16 vCPUs (AMD EPYC)."]}}